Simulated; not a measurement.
{"title": "Diffusion of Re through TiB₂, by Ti vacancies", "series": ["Guests in TiB₂, on the Ti site", "Re in conducting borides, oxides and phosphides, on a metal's site"], "method": "Plane-wave PAW DFT in our DFT code, in a neutral periodic cell of the ideal crystal, of fixed size, at 0 K, with no zero-point energy or spin–orbit coupling. The learned potential PET-OMat-S 1.0 proposed starting structures, and gives none of the values. r²SCAN relaxed them with quicker settings: a 2×2×2 k-mesh, a smearing of 0.2 eV, coarser grids, larger cores for a host's late metals, and plane waves that fade out around 390 eV. r²SCAN's energies are single points at those structures, on a 6×6×5 mesh (interpolated from a coarser one) with that cutoff at 450 eV and a search for lower electronic and magnetic states, and are extrapolated from a smearing of 0.1 eV to none. PBEsol, RPBE and optB86b-vdW gave single points on the coarse mesh, with spin only where r²SCAN has moments and with those structures stretched to each one's own lattice, and take r²SCAN's correction for the mesh.", "search": "The potential found 9 forms and tried 61 paths between them. r²SCAN then made 10 relaxations, screened the saddles that could matter by single points, and made 6 climbing-image elastic bands, from bent starts. No saddle's vibrations were calculated. The search allows one vacancy, within 5.5 Å of the guest, and at most one host atom on a wrong site, so it leaves out clusters of vacancies. This is diffusion through the perfect lattice, while in a real film grain boundaries are often much faster.", "definitions": "The migration barrier is the highest saddle of the lowest path found on which the guest can travel without end, over the defect's lowest form. The pair has to travel as a whole, so the vacancy must also get round the guest, or leave it and come back. A binding energy is positive where the two attract. The activation energies are the highest saddle over the lone guest on its site, with and without the cost of making the vacancy, and hold at low temperature while few guests are paired. But where a vacancy costs less than the binding energy, most guests on these sites are paired in equilibrium, so the one with equilibrium vacancies counts from the pair, and equals the migration barrier. Clusters aren't allowed for. A guest that prefers another sort of site has to pay that difference too. A removed host atom goes to a reservoir at either of two limits. Each is where the host meets that pure element (hexagonal close-packed Ti; α-rhombohedral B) or, if that comes first, where the other element's vacancies cost nothing. Each method has its own limits, which are named as in r²SCAN. These are outer bounds, which ignore antisites, the host's other compounds and any that the guest would form. A relaxation volume is by how much the defect would swell the crystal at a fixed shape (which the bulk modulus also assumes), and directions are on the conventional cell's three axes.", "known_errors": "Against measurements, the main method's activation energies with equilibrium vacancies, taken at a pure element's chemical potential or midway between the two and not at these records' narrower limits, were 51% off on average (2.25 eV, and at worst 101% too high, for Mo in MoSi₂) for 10 cases in TiC, ZrC, NbC, NiAl, MoSi₂, TiSi₂, CoSi₂ and TiN, and 9 were too high. That misses our mark for the values. The other functionals erred alike. The cell's size and the search's limits explain a part. The rest, which wasn't tested, is probably that real samples are off stoichiometry, and diffuse by clusters of defects or along boundaries. So diffusion in a real film may be many decades faster. The barrier wasn't checked apart from the other terms. In tests, a final mesh 1.6 times as dense moved 9 barriers by 0.01 eV on average (0.4% of their size, and 0.03 eV at most), and 21 vacancies' formation energies by 0.03 eV on average (1.4% of their size, and 0.13 eV at most). Cells of twice the size moved 14 barriers by 0.09 eV on average (3.0% of their size, and 0.39 eV at most), and 12 vacancies' formation energies by 0.07 eV on average (2.3% of their size, and 0.29 eV at most). VASP in our DFT code's place moved 7 barriers by 0.01 eV on average (0.3% of their size, and 0.02 eV at most), and 4 vacancies' formation energies by 0.01 eV on average (0.3% of their size, and 0.02 eV at most). The search can miss a lower path or form. Of 53 routes that a test searched again, twice as hard and with other potentials, 4 ended with a saddle or a resting form over 0.1 eV lower, and 2 with one that much higher, by up to 23% of the barrier. Binding energies are less sure in proportion. The denser mesh moved 7 of them by 0.03 eV on average (9% of their size, and 0.06 eV at most), and the larger cells moved 10 by 0.04 eV (10%, and 0.14 eV at most).", "host": {"name": "TiB₂", "structure": "AlB₂ type", "space_group": "P6/mmm (191)", "r²SCAN lattice constants, Å": [3.025, 3.025, 3.222], "r²SCAN bulk modulus, GPa": 263, "supercell": "192 sites, at least 12.1 Å from their images", "formation energy, eV per atom": {"r²SCAN": -1.12, "PBEsol": -1.13, "RPBE": -1.04, "optB86b-vdW": -1.1}, "r²SCAN mean Bader charges, e": {"Ti": 1.54, "B": -0.77}, "r²SCAN chemical potentials, in eV from the pure elements'": {"Ti-rich": {"Ti": 0.0, "B": -1.68}, "B-rich": {"Ti": -3.36, "B": 0.0}}}, "values": {"migration barrier, eV": {"r²SCAN": 7.0, "PBEsol": 7.31, "RPBE": 6.74, "optB86b-vdW": 6.92}, "vacancy's formation energy, eV": {"against pure Ti": {"r²SCAN": 5.19, "PBEsol": 5.6, "RPBE": 4.92, "optB86b-vdW": 5.27}, "Ti-rich": {"r²SCAN": 5.19, "PBEsol": 5.6, "RPBE": 4.92, "optB86b-vdW": 5.27}, "B-rich": {"r²SCAN": 1.82, "PBEsol": 2.21, "RPBE": 1.81, "optB86b-vdW": 1.98}}, "activation energy with equilibrium vacancies, eV": {"Ti-rich": {"r²SCAN": 11.39, "PBEsol": 12.1, "RPBE": 10.88, "optB86b-vdW": 11.41}, "B-rich": {"r²SCAN": 8.02, "PBEsol": 8.72, "RPBE": 7.78, "optB86b-vdW": 8.12}}, "binding energy of the lowest pair, eV": {"r²SCAN": 0.81, "PBEsol": 0.81, "RPBE": 0.77, "optB86b-vdW": 0.79}, "activation energy at a fixed concentration of vacancies, eV": {"r²SCAN": 6.2, "PBEsol": 6.5, "RPBE": 5.97, "optB86b-vdW": 6.14}, "r²SCAN binding energy of a pair 5.24 Å apart, partly with the quicker settings, eV": 0.2, "the path's highest hop that moves the guest": {"in which": "the guest moves 2.99 Å", "its top over the lowest pair, eV": {"r²SCAN": 7.0, "PBEsol": 7.31, "RPBE": 6.74, "optB86b-vdW": 6.92}}, "directions": "That barrier is for travel within the (0 0 1) plane or any equivalent. A vacancy that goes further than 5.5 Å from the guest wasn't tried, and might open more directions at that barrier.", "migration barrier in all three dimensions (an upper bound), eV": {"r²SCAN": 9.09, "PBEsol": 9.27, "RPBE": 8.64, "optB86b-vdW": 8.96}, "agreement": "r²SCAN, PBEsol, RPBE and optB86b-vdW put the migration barrier from 6.74 to 7.31 eV, a spread of 8% of r²SCAN's value."}, "rates": {"about": "Each is log₁₀ of a rate in s⁻¹, as ν exp(−E/kT) with that functional's energy. ν is 4.5 THz, the frequency in a sine-shaped well of the limiting hop's r²SCAN height, length and mass. That leaves out the entropy and the number of equivalent hops, which can add two or more decades, and an error of 0.1 eV is 0.75 decades at 400 °C.", "one pair's passages over the highest saddle": {"100 °C": {"r²SCAN": -82.0, "PBEsol": -86.1, "RPBE": -78.4, "optB86b-vdW": -80.9}, "400 °C": {"r²SCAN": -39.8, "PBEsol": -42.1, "RPBE": -37.8, "optB86b-vdW": -39.2}, "800 °C": {"r²SCAN": -20.2, "PBEsol": -21.7, "RPBE": -19.0, "optB86b-vdW": -19.9}}}, "the lowest form, in r²SCAN": {"form": "The guest is on a site of Ti, 0.02 Å from its centre. Empty site: Ti (3.0 Å from the guest).", "guest's nearest atoms' distances, Å": {"B": [2.35, 2.35, 2.35, 2.36, 2.38, 2.38, 2.38, 2.38, 2.4, 2.4, 2.4, 2.4], "Ti": [3.01, 3.01, 3.03, 3.03, 3.03]}, "guest's Bader charge, e": 0.65, "guest's Bader volume, Å³": 13.8, "guest's moment, μB": 0.0, "relaxation volume, Å³": -3.5, "atoms around the guest (x y z from it, Å)": "B 1.51 0.86 1.58; B 1.51 0.86 -1.58; B 1.51 -0.87 1.58; B 1.51 -0.87 -1.58; B -0.01 1.74 1.62; B -0.01 1.74 -1.62; B -0.01 -1.74 1.62; B -0.01 -1.74 -1.62; B -1.53 0.87 1.63; B -1.53 -0.88 1.63; B -1.53 0.87 -1.63; B -1.53 -0.88 -1.63; Ti 1.50 2.61 0.00; Ti 1.50 -2.61 0.00; Ti -3.03 0.00 0.00; Ti -1.53 2.62 0.00; Ti -1.53 -2.62 0.00; Ti -0.01 0.00 3.21; Ti -0.01 0.00 -3.21"}, "the highest saddle, in r²SCAN": {"on a hop in which": "the guest moves 2.99 Å", "guest's nearest atoms' distances, Å": {"B": [2.03, 2.03, 2.2, 2.2, 2.46, 2.46, 2.47, 2.47], "Ti": [2.39]}, "guest's Bader charge, e": 0.48, "guest's Bader volume, Å³": 15.7, "guest's moment, μB": 0.0, "relaxation volume, Å³": 5.8, "atoms around the guest (x y z from it, Å)": "B 0.01 0.41 1.99; B 0.01 0.41 -1.99; B 0.01 -1.36 1.74; B 0.01 -1.36 -1.74; Ti 0.01 2.39 0.00; B -1.46 1.23 1.56; B -1.46 1.23 -1.56; B 1.48 1.23 1.56; B 1.48 1.23 -1.56; Ti 0.01 -3.02 0.00; B -1.51 -2.18 1.62; B -1.51 -2.18 -1.62; B 1.53 -2.18 1.62; B 1.53 -2.18 -1.62; B -3.01 0.40 1.61; B -3.01 0.40 -1.61; B 3.03 0.40 1.61; B 3.03 0.40 -1.61"}, "path": {"about": "Energies here are r²SCAN's with the quicker settings, over form A, which is the lowest with the final ones. These hops can be repeated without end, and each round advances the guest by 1.51 Å along [0 1 0] on average.", "forms": {"A": {"energy, eV": 0.0, "form": "The guest is on a site of Ti, 0.02 Å from its centre. Empty site: Ti (3.0 Å from the guest)."}}, "hops": [{"from": "A", "to": "A", "in which": "the guest moves 2.99 Å", "top, eV": 6.96}, {"from": "A", "to": "A", "in which": "an atom of Ti moves 3.0 Å", "top, eV": 6.02}]}, "run_times": ["r²SCAN relaxation of the perfect supercell, in our DFT code (192 atoms): 76 s on 16 vCPUs (AMD EPYC).", "r²SCAN single points at the full cutoff, on the fine mesh with a search for lower electronic states, and on the coarse mesh, in our DFT code, 2 runs (191 to 192 atoms): 681 to 765 s each on 16 vCPUs (AMD EPYC).", "single points in PBEsol, RPBE, optB86b-vdW, in our DFT code, 2 runs (191 to 192 atoms): 126 to 139 s each on 8 vCPUs (AMD EPYC).", "relaxations of a reference crystal or molecule in each functional, in our DFT code, 8 runs (2 to 36 atoms): 7 to 37 s each on 8 vCPUs (AMD EPYC).", "a search for forms and paths with the learned potential PET-OMat-S 1.0, which only proposes structures (191 atoms): 1,379 s on 8 vCPUs (AMD EPYC).", "a stretch of the search for the lowest path, which is many r²SCAN relaxations and elastic bands, in our DFT code (191 atoms): 172 s on one H100.", "r²SCAN single points at the full cutoff, on the fine mesh with a search for lower electronic states, and on the coarse mesh, in our DFT code, 5 runs (191 to 192 atoms): 33 to 40 s each on one H100.", "single points in PBEsol, RPBE, optB86b-vdW, in our DFT code, 2 runs (191 to 192 atoms): 10 to 26 s each on one H100.", "a search for single sites' forms with the learned potential PET-OMat-S 1.0, which only proposes structures, 2 runs (191 to 192 atoms): 77 to 612 s each on 4 vCPUs (AMD EPYC, Intel Xeon).", "r²SCAN relaxations of one site, in our DFT code, 2 runs (191 to 192 atoms): 74 to 244 s each on 8 vCPUs (AMD EPYC, AMD EPYC 9755)."]}